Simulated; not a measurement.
{"formula": "Ga4SnSb2Se", "space_group": "I-42m", "property": "point defect", "of": {"defect": "B on Sn's site"}, "method": {"name": "HSE06 supercell at one k-point, with the atoms held where r²SCAN+rVV10 left them after a search in PBEsol, and corrected for its size", "program": "VASP 6.6.1, with our DFT code for the band gap and the permittivities, and pydefect 0.10.1 for the correction", "known_error": "Only two deep acceptors' levels were checked, which were 0.06 and 0.13 eV deeper than measured."}, "notes": ["Charges from +1 to −1 were calculated, in a supercell of 48 atoms whose images lie 11.3 Å apart. There, at one mean-value k-point, away from Γ, VASP relaxed eight defect structures with PBEsol, and then, with r²SCAN+rVV10, the best at each charge that the defect held. A relaxation stops, often at its first step in the second functional, once it is predicted to gain under 4 meV more in the first or 8 meV in the second, and that gain is counted. One that runs out of steps may have up to 50 meV left. The size correction (after Kumagai and Oba) uses a static permittivity of 16.0 to 17.5 by axis, from our DFT code's perturbation theory with r²SCAN. That functional gives this crystal a direct gap of only 0.35 eV, so the permittivity is a rough one, from a coarse k-mesh that avoids the points of high symmetry.", "Only the nearest neighbours are listed, so longer bonds may be left out.", "A shallow level's depth isn't the hybrid's own, since the model takes its mass and permittivity from the study in r²SCAN.", "The remaining notes are on the crystal's structure and ground state.", "The ground state's two gaps alone don't show whether spin–orbit coupling has inverted the bands.", "With spin–orbit coupling a gap in r²SCAN+rVV10 is usually too narrow, unless the bands are inverted, so it needn't be nearer the real one than the gap without."], "caution": "Some of these results are doubtful; see the notes after them.", "structure": {"cell": {"a": 6.032, "c": 12.081}, "sites": [["Ga", "8i", 0.2473, 0.2473, 0.3778], ["Sn", "2a", 0, 0, 0], ["Sb", "4d", 0, 0.5, 0.25], ["Se", "2b", 0, 0, 0.5]], "relaxed_in": "r²SCAN+rVV10", "starting_structure": "a calculated one from the Alexandria database"}, "values": {"host_band_gap_eV": 0.67, "stable_charges": [0, -1], "transition_levels": [{"charges": "0/-1", "above_valence_band_eV": 0.02, "below_conduction_band_eV": 0.65, "kind": "shallow acceptor"}]}, "ground_state": {"method": "r²SCAN+rVV10", "program": "our DFT code", "energy_above_hull_meV_per_atom": 47, "magnetic_order": "none"}, "notes_on_the_results": {"notes": ["VASP then ran HSE06 on two of the defect's structures and on the perfect cell, with the atoms held. Those are the states that were stable in r²SCAN or might become so, and the hybrid hasn't tested any other charge. The valence-band top is the perfect cell's highest level, moved by r²SCAN's step from its k-point to the true top, and the gap of 0.7 eV is HSE06's by our DFT code. These values leave out spin–orbit coupling, which narrows the ground state's gap by 0.12 eV.", "As the Fermi level rises through the gap, the defect's charge goes from 0 to −1. (0/−1) is shallow: no deeper state of its hole was found, and a hydrogen-like model with a calculated band mass of 0.38 free-electron masses binds it by roughly 0.019 eV. No positive state was found to be stable in the gap.", "Counting from the valence-band top, the study from r²SCAN+rVV10's energies, in the same gap, has (0/−1) shallow, about 0.019 eV from the valence-band top by a hydrogen-like model.", "At a charge of −1, it has 4 Ga at 2.13 Å, where Sn had 4 Ga at 2.61 Å.", "In HSE06 some of the charge is in a band at a charge of 0, so that state is left out.", "These further numbers aren't settled. A state at a charge of 0 isn't counted, since some of the charge is in a band. If it is counted, then by HSE06's own states, at 0 and −1, (0/−1) lies 0.09 eV inside the valence band. The energy of so spread a hole depends on the cell. At its one k-point, the perfect crystal's highest filled level lies 0.34 eV below the valence-band top, and the hole gains up to 0.10 eV by exchange with itself.", "The remaining notes are on the crystal's structure and ground state.", "In r²SCAN+rVV10, a gap as narrow as this crystal's is often half the real one, or less."]}, "run_times": {"this_property": ["Our DFT code, r²SCAN single point, 2 runs (8 atoms): 7 s (75 k-points) and 12 s (200 k-points) on 4 vCPUs (AMD EPYC).", "Our DFT code, r²SCAN single point with band energies, 4 runs (8 atoms, 5×5×5 k-mesh): from 6 s (bands at 4 k-points) to 19 s (bands at 70 k-points) on 4 vCPUs, summing to 44 s.", "Our DFT code, HSE06 single point with band energies (8 atoms, 75 k-points, bands at 2 k-points): 41 s on 16 vCPUs (AMD EPYC).", "Our DFT code, r²SCAN DFPT permittivity and Born charges with their ground state (8 atoms, 75 k-points): 9.6 min on 4 vCPUs (AMD EPYC 9R45).", "Our DFT code, r²SCAN DFPT Γ-point phonons with their ground state (8 atoms, 75 k-points): 12 min on 16 vCPUs (AMD EPYC).", "pydefect, finite-size charge corrections, 8 runs: 2 to 4 s each on 4 vCPUs, summing to 23 s.", "Its runs, timed or not, include those on the perfect crystal, and the semilocal search for the defect's structures."]}}